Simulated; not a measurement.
{"series": "Ions by the loss of OH from GaCl₃₋ₙ(OH)ₙ, in the gas", "what_changes": "the number of Cl ligands that OH replaces, n", "about": "These values are gathered from the members' own records, and the series may have further members that aren't given here. A pair of members is compared in the methods that have both. The methods disagree on it if two put it in opposite orders, each by more than any stated margin, and it's otherwise too close to tell if one is within that margin. Signs are counted likewise. A percentage is null where the mean size is within the margin. Agreement between methods doesn't show that they're right.", "quantities": [{"quantity": "the threshold at 0 K of dissociative attachment, with the electron on what is lost, in eV", "methods_and_checks": ["A threshold is the least energy that an electron has to bring for the parts at rest, with no barrier or resonance calculated, and a negative one means that the step gives out energy. Single points in PySCF, in a triple-zeta basis with diffuse functions (quadruple zeta for CCSD(T)), on ωB97X-D3(BJ) structures, with a shared spin–orbit shift and, unless the value is vertical, zero-point energy. A member may never have been made. Each ion has the lowest form that any start reached. Other isomers weren't searched for, and may lie lower. Thresholds of attachment aren't checked against measurements."], "members": [{"member": "e⁻ + GaCl2(OH) → GaCl2 + OH⁻", "ωB97M-V": 2.48, "PBE0-D3(BJ)": 2.48, "r²SCAN-D4": 2.46, "B2GP-PLYP-D3(BJ)": 2.5, "CCSD(T)": 2.57}, {"member": "e⁻ + GaCl(OH)2 → GaCl(OH) + OH⁻", "ωB97M-V": 2.53, "PBE0-D3(BJ)": 2.54, "r²SCAN-D4": 2.5, "B2GP-PLYP-D3(BJ)": 2.56, "CCSD(T)": 2.62}, {"member": "e⁻ + Ga(OH)3 → Ga(OH)2 + OH⁻", "ωB97M-V": 2.59, "PBE0-D3(BJ)": 2.59, "r²SCAN-D4": 2.52, "B2GP-PLYP-D3(BJ)": 2.61, "CCSD(T)": 2.68}], "agreement": {"margin": 0.05, "all methods": {"on_each_member's_sign": {"agree": 3, "disagree": 0}, "on_each_pair's_order": {"agree": 1, "disagree": 0, "too_close_to_tell": 2}}, "PBE0-D3(BJ) against ωB97M-V": {"on_each_member's_sign": {"agree": 3, "disagree": 0}, "on_each_pair's_order": {"agree": 1, "disagree": 0, "too_close_to_tell": 2}, "mean_difference": 0.00333, "mean_absolute_difference_as_percent_of_the_mean_size": 0.1, "mean_absolute_difference_in_changes_between_members_as_percent_of_their_mean_size": 9.1}, "r²SCAN-D4 against ωB97M-V": {"on_each_member's_sign": {"agree": 3, "disagree": 0}, "on_each_pair's_order": {"agree": 1, "disagree": 0, "too_close_to_tell": 2}, "mean_difference": -0.04, "mean_absolute_difference_as_percent_of_the_mean_size": 1.6, "mean_absolute_difference_in_changes_between_members_as_percent_of_their_mean_size": 45.5}, "B2GP-PLYP-D3(BJ) against ωB97M-V": {"on_each_member's_sign": {"agree": 3, "disagree": 0}, "on_each_pair's_order": {"agree": 1, "disagree": 0, "too_close_to_tell": 2}, "mean_difference": 0.0233, "mean_absolute_difference_as_percent_of_the_mean_size": 0.9, "mean_absolute_difference_in_changes_between_members_as_percent_of_their_mean_size": 9.1}, "CCSD(T) against ωB97M-V": {"on_each_member's_sign": {"agree": 3, "disagree": 0}, "on_each_pair's_order": {"agree": 2, "disagree": 0, "too_close_to_tell": 1}, "mean_difference": 0.09, "mean_absolute_difference_as_percent_of_the_mean_size": 3.6, "mean_absolute_difference_in_changes_between_members_as_percent_of_their_mean_size": 0.0}}}, {"quantity": "the threshold at 0 K of dissociative ionisation, in eV", "methods_and_checks": ["A threshold is the least energy that an electron has to bring for the parts at rest, with no barrier or resonance calculated, and a negative one means that the step gives out energy. Single points in PySCF, in a triple-zeta basis with diffuse functions (quadruple zeta for CCSD(T)), on ωB97X-D3(BJ) structures, with a shared spin–orbit shift and, unless the value is vertical, zero-point energy. A member may never have been made. Each ion has the lowest form that any start reached. Other isomers weren't searched for, and may lie lower. The check that follows covers only the members that are marked as within it. On 16 measured thresholds of dissociative ionisation (of halomethanes, three hydrides and three carbonyls), ωB97M-V is off by a mean of 0.25 eV (2.1%), which passes the limit of 3% that was set beforehand, as do its trends."], "members": [{"member": "e⁻ + GaCl2(OH) → GaCl2⁺ + OH + 2 e⁻", "ωB97M-V": 12.31, "PBE0-D3(BJ)": 12.24, "r²SCAN-D4": 12.35, "B2GP-PLYP-D3(BJ)": 12.35, "CCSD(T)": 12.47}, {"member": "e⁻ + GaCl(OH)2 → GaCl(OH)⁺ + OH + 2 e⁻", "ωB97M-V": 12.2, "PBE0-D3(BJ)": 12.12, "r²SCAN-D4": 12.23, "B2GP-PLYP-D3(BJ)": 12.23, "CCSD(T)": 12.36}, {"member": "e⁻ + Ga(OH)3 → Ga(OH)2⁺ + OH + 2 e⁻", "ωB97M-V": 12.06, "PBE0-D3(BJ)": 11.97, "r²SCAN-D4": 12.05, "B2GP-PLYP-D3(BJ)": 12.09, "CCSD(T)": 12.22}], "agreement": {"margin": 0.05, "all methods": {"on_each_member's_sign": {"agree": 3, "disagree": 0}, "on_each_pair's_order": {"agree": 3, "disagree": 0}}, "PBE0-D3(BJ) against ωB97M-V": {"on_each_member's_sign": {"agree": 3, "disagree": 0}, "on_each_pair's_order": {"agree": 3, "disagree": 0}, "mean_difference": -0.08, "mean_absolute_difference_as_percent_of_the_mean_size": 0.7, "mean_absolute_difference_in_changes_between_members_as_percent_of_their_mean_size": 8.0}, "r²SCAN-D4 against ωB97M-V": {"on_each_member's_sign": {"agree": 3, "disagree": 0}, "on_each_pair's_order": {"agree": 3, "disagree": 0}, "mean_difference": 0.02, "mean_absolute_difference_as_percent_of_the_mean_size": 0.2, "mean_absolute_difference_in_changes_between_members_as_percent_of_their_mean_size": 20.0}, "B2GP-PLYP-D3(BJ) against ωB97M-V": {"on_each_member's_sign": {"agree": 3, "disagree": 0}, "on_each_pair's_order": {"agree": 3, "disagree": 0}, "mean_difference": 0.0333, "mean_absolute_difference_as_percent_of_the_mean_size": 0.3, "mean_absolute_difference_in_changes_between_members_as_percent_of_their_mean_size": 4.0}, "CCSD(T) against ωB97M-V": {"on_each_member's_sign": {"agree": 3, "disagree": 0}, "on_each_pair's_order": {"agree": 3, "disagree": 0}, "mean_difference": 0.16, "mean_absolute_difference_as_percent_of_the_mean_size": 1.3, "mean_absolute_difference_in_changes_between_members_as_percent_of_their_mean_size": 0.0}}}, {"quantity": "the threshold at 0 K of dissociative attachment, with the electron on what remains, in eV", "methods_and_checks": ["A threshold is the least energy that an electron has to bring for the parts at rest, with no barrier or resonance calculated, and a negative one means that the step gives out energy. Single points in PySCF, in a triple-zeta basis with diffuse functions (quadruple zeta for CCSD(T)), on ωB97X-D3(BJ) structures, with a shared spin–orbit shift and, unless the value is vertical, zero-point energy. A member may never have been made. Each ion has the lowest form that any start reached. Other isomers weren't searched for, and may lie lower. Thresholds of attachment aren't checked against measurements."], "members": [{"member": "e⁻ + GaCl2(OH) → GaCl2⁻ + OH", "ωB97M-V": 1.07, "PBE0-D3(BJ)": 1.08, "r²SCAN-D4": 1.14, "B2GP-PLYP-D3(BJ)": 1.21, "CCSD(T)": 1.25}, {"member": "e⁻ + GaCl(OH)2 → GaCl(OH)⁻ + OH", "ωB97M-V": 1.52, "PBE0-D3(BJ)": 1.55, "r²SCAN-D4": 1.57, "B2GP-PLYP-D3(BJ)": 1.66, "CCSD(T)": 1.69}, {"member": "e⁻ + Ga(OH)3 → Ga(OH)2⁻ + OH", "ωB97M-V": 2.2, "PBE0-D3(BJ)": 2.22, "r²SCAN-D4": 2.2, "B2GP-PLYP-D3(BJ)": 2.33, "CCSD(T)": 2.35}], "agreement": {"margin": 0.05, "all methods": {"on_each_member's_sign": {"agree": 3, "disagree": 0}, "on_each_pair's_order": {"agree": 3, "disagree": 0}}, "PBE0-D3(BJ) against ωB97M-V": {"on_each_member's_sign": {"agree": 3, "disagree": 0}, "on_each_pair's_order": {"agree": 3, "disagree": 0}, "mean_difference": 0.02, "mean_absolute_difference_as_percent_of_the_mean_size": 1.3, "mean_absolute_difference_in_changes_between_members_as_percent_of_their_mean_size": 1.8}, "r²SCAN-D4 against ωB97M-V": {"on_each_member's_sign": {"agree": 3, "disagree": 0}, "on_each_pair's_order": {"agree": 3, "disagree": 0}, "mean_difference": 0.04, "mean_absolute_difference_as_percent_of_the_mean_size": 2.5, "mean_absolute_difference_in_changes_between_members_as_percent_of_their_mean_size": 6.2}, "B2GP-PLYP-D3(BJ) against ωB97M-V": {"on_each_member's_sign": {"agree": 3, "disagree": 0}, "on_each_pair's_order": {"agree": 3, "disagree": 0}, "mean_difference": 0.137, "mean_absolute_difference_as_percent_of_the_mean_size": 8.6, "mean_absolute_difference_in_changes_between_members_as_percent_of_their_mean_size": 0.9}, "CCSD(T) against ωB97M-V": {"on_each_member's_sign": {"agree": 3, "disagree": 0}, "on_each_pair's_order": {"agree": 3, "disagree": 0}, "mean_difference": 0.167, "mean_absolute_difference_as_percent_of_the_mean_size": 10.4, "mean_absolute_difference_in_changes_between_members_as_percent_of_their_mean_size": 2.7}}}]}